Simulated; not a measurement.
{"formula": "BaCaGe", "space_group": "P4/nmm", "property": "orbital make-up of the electronic states", "method": {"name": "r²SCAN, with Löwdin's projections of the states", "program": "our DFT code", "known_error": "In our tests on 61 crystals, our DFT code and VASP agreed within 0.05 eV on a centre and 1 point on a share nine times in ten, but another choice of orbitals often changes a share by 10 to 60% of itself, and typically moves a centre by 0.1 eV, or by 0.3 for an early metal's d and 0.7 for a metal's p."}, "notes": ["Our DFT code projects the states on free atoms' orbitals, made orthogonal by Löwdin's method, and our own script averages over energy, so counts and shares are approximate.", "A shell's centre is the mean energy of the middle 80% of its filled states, over all its element's atoms, and its marks are the means around their 10% and 90% points. Its count includes its share of the bonds, so a formally empty shell has one too.", "Energies are from the valence-band top, and states are counted down to −17 eV. A shell may have gaps between its marks, so its centre is a mean and needn't be a level. Weight in a distant band can pull a mark far out, and the centre too.", "The shares of the highest filled and the lowest empty state are means over any states that are degenerate with them. Those within 0.3 eV can differ, since a flatter band nearby can outweigh that state.", "The rest of the states lies in shells that aren't named, such as most elements' outer s, or in no orbital, as between the atoms. Most metals' empty p shells aren't projected on, so their neighbours' counts and shares take in part of that weight.", "The empty d shells of Ba and Ca are projected on for the shares, and not for the counts.", "The d shells of Ba and Ca are wide enough to take in part of the neighbours' states, so their weight in the filled states can be too high.", "These states are calculated without spin–orbit coupling, which would split Ba 5p."], "caution": "The crystal's structure or ground state is in some doubt; see the notes after the results.", "structure": {"origin_choice": 2, "cell": {"a": 5.08, "c": 7.917}, "sites": [["Ba", "2c", 0.25, 0.25, 0.3637], ["Ca", "2a", 0.75, 0.25, 0], ["Ge", "2c", 0.25, 0.25, 0.7824]], "relaxed_in": "r²SCAN", "starting_structure": "a calculated one from the Alexandria database"}, "values": {"filled_shells": {"Ba 5p": {"electrons_per_atom": 6.0, "centre_eV": -13.99, "lower_mark_eV": -14.2, "upper_mark_eV": -13.8}, "Ge 4s": {"electrons_per_atom": 1.7, "centre_eV": -7.13, "lower_mark_eV": -7.4, "upper_mark_eV": -6.6}, "Ge 4p": {"electrons_per_atom": 4.4, "centre_eV": -0.87, "lower_mark_eV": -1.8, "upper_mark_eV": -0.4}}, "shares_within_0.3_eV_of_the_valence_band_top_percent": {"Ge 4p": 69, "Ca 3d": 15, "Ba 5d": 11, "the rest": 5}, "shares_within_0.3_eV_of_the_conduction_band_bottom_percent": {"Ba 5d": 79, "Ge 4p": 10, "Ca 3d": 8, "the rest": 3}, "shares_of_the_highest_filled_state_percent": {"Ge 4p": 88, "Ba 5d": 3, "Ca 3d": 3, "the rest": 6}, "shares_of_the_lowest_empty_state_percent": {"Ba 5d": 85, "Ca 3d": 10, "the rest": 4}}, "ground_state": {"method": "r²SCAN", "program": "our DFT code", "energy_above_hull_meV_per_atom": 0, "magnetic_order": "none"}, "notes_on_the_results": {"notes": ["The highest energy at which Ba 5p holds most of the states is −13.80 eV, and the next band begins 6.05 eV above that.", "The remaining notes are on the crystal's structure and ground state.", "In r²SCAN, a gap as narrow as this crystal's is often half the real one, or less."]}, "run_times": {"this_property": ["Our DFT code, r²SCAN single point with density of states, 2 runs (6 atoms, 144 k-points, 847-point k-mesh for the density of states): 35 to 36 s each on 4 vCPUs (AMD EPYC).", "Of these, the runs added for the analysis of the shells (methods run: r²SCAN) used 2.3 vCPU-minutes.", "Of these, the runs added for the analysis of the band edges (methods run: r²SCAN) used 2.4 vCPU-minutes.", "A calculation may also rest on runs that weren't added for it."]}}